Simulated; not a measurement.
{"formula": "ZrNi2Ge2", "space_group": "P4/nmm", "property": "orbital make-up of the electronic states", "method": {"name": "r²SCAN, with Löwdin's projections of the states", "program": "our DFT code", "known_error": "In our tests on 61 crystals, our DFT code and VASP agreed within 0.05 eV on a centre and 1 point on a share nine times in ten, but another choice of orbitals often changes a share by 10 to 60% of itself, and typically moves a centre by 0.1 eV, or by 0.3 for an early metal's d and 0.7 for a metal's p."}, "notes": ["Our DFT code projects the states on free atoms' orbitals, made orthogonal by Löwdin's method, and our own script averages over energy, so counts and shares are approximate.", "A shell's centre is the mean energy of the middle 80% of its filled states, over all its element's atoms, and its marks are the means around their 10% and 90% points. Its count includes its share of the bonds, so a formally empty shell has one too.", "Energies are from the Fermi level, and states are counted down to −12 eV, or −17 for Zr 4d, Ge 4s and Ge 4p. A shell may have gaps between its marks, so its centre is a mean and needn't be a level. Weight in a distant band can pull a mark far out, and the centre too.", "Densities of states are of both spins, and are converged to about 5%, except beside narrow peaks and in dips. Those at the Fermi level are averaged over about 0.1 eV, so beside a steep edge they take in its tail.", "The rest of the states lies in shells that aren't named, such as most elements' outer s, or in no orbital, as between the atoms. Most metals' empty p shells aren't projected on, so their neighbours' counts and shares take in part of that weight."], "caution": "The crystal's structure or ground state is in some doubt; see the notes after the results.", "structure": {"origin_choice": 2, "cell": {"a": 3.833, "c": 9.93}, "sites": [["Zr", "2c", 0.25, 0.25, 0.2388], ["Ni", "2a", 0.75, 0.25, 0], ["Ni", "2c", 0.25, 0.25, 0.6366], ["Ge", "2b", 0.75, 0.25, 0.5], ["Ge", "2c", 0.25, 0.25, 0.8647]], "relaxed_in": "r²SCAN", "starting_structure": "a calculated one from the Alexandria database"}, "values": {"filled_shells": {"Zr 4d": {"electrons_per_atom": 3.1, "centre_eV": -2.49, "lower_mark_eV": -6.8, "upper_mark_eV": -0.4}, "Ni 3d": {"electrons_per_atom": 8.9, "centre_eV": -2.4, "lower_mark_eV": -4.1, "upper_mark_eV": -1.1}, "Ge 4s": {"electrons_per_atom": 1.4, "centre_eV": -9.68, "lower_mark_eV": -12.1, "upper_mark_eV": -4.9}, "Ge 4p": {"electrons_per_atom": 3.1, "centre_eV": -4.13, "lower_mark_eV": -7.6, "upper_mark_eV": -1.2}}, "states_at_the_fermi_level_per_eV_per_atom": 0.4, "mean_states_per_eV_per_atom_in_ranges_from_the_fermi_level": {"−1.5 to 0 eV": 0.71, "−0.3 to 0 eV": 0.55, "0 to 0.3 eV": 0.45, "0 to 1.5 eV": 0.38}, "shares_at_the_fermi_level_percent": {"Ni 3d": 45, "Zr 4d": 30, "Ge 4p": 18, "Ge 4s": 2, "the rest": 5}, "states_at_the_fermi_level_per_eV_per_atom_of_its_element": {"Zr 4d": 0.6, "Ni 3d": 0.44, "Ge 4s": 0.021, "Ge 4p": 0.18}}, "ground_state": {"method": "r²SCAN", "program": "our DFT code", "energy_above_hull_meV_per_atom": 59, "magnetic_order": "none"}, "notes_on_the_results": {"notes": ["Within 1.5 eV of the Fermi level the density of states, per eV and atom and averaged over about 0.1 eV, is highest (1.23) at the lower end of that range. Within 1.5 eV of the Fermi level it is lowest (0.17) at +1.05 eV.", "The remaining notes are on the crystal's structure and ground state.", "Another structure of this formula, one built by analogy with a form of ZrNi₂Si₂, in space group I4/mmm, lies 10 meV per atom below the crystal."]}, "run_times": {"this_property": ["Our DFT code, r²SCAN single point with density of states (10 atoms, 324 k-points, 2,023-point k-mesh for the density of states): 12 s on 16 vCPUs (AMD EPYC)."]}}